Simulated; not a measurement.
{"formula": "Tl2Te3", "space_group": "Cc", "property": "relaxed structure and ground state", "method": {"name": "AM05", "program": "VASP 6.6.1", "in_general": "The crystal is relaxed with density functional theory in VASP, a plane-wave PAW code, using AM05, a GGA functional, with spin. DFT starts from a learned potential's guess (PET-MAD or PET-OMat) where that lies near the starting structure, and from the starting structure too where the guess goes far. A few collinear magnetic orders are tried wherever a moment survives, and the relaxation keeps the starting symmetry unless such an order lowers it. All this is at 0 K, for perfectly ordered crystals, without zero-point energy, spin–orbit coupling, a Hubbard U or long-range dispersion forces. VASP gives the energies, forces and stresses, and our own optimiser moves the atoms and the cell, with the stress corrected for the finite cutoff.", "caveats": ["Spin–orbit coupling, which is left out, may narrow or close this gap. In our tests on 202 insulators with thallium, pooled over methods from PBE and r²SCAN to hybrids and G₀W₀, it took 0.15 eV off the gap in the median, and up to 1.0."]}, "structure": {"cell": {"a": 11.867, "b": 6.695, "c": 10.187, "beta": 121.57}, "sites": [["Tl", "4a", 0, 0.0011, 0], ["Tl", "4a", 0.0748, 0.4223, 0.7498], ["Te", "4a", 0.2691, 0.2326, 0.5232], ["Te", "4a", 0.2869, 0.349, 0.1428], ["Te", "4a", 0.3239, 0.046, 0.8041]], "relaxed_in": "AM05", "starting_structure": "a calculated one from the Materials Project", "before_relaxation": {"space_group": "Cc", "cell": {"a": 12.097, "b": 6.817, "c": 10.457, "beta": 122.33}, "sites": [["Tl", "4a", 0, 0.005, 0], ["Tl", "4a", 0.0784, 0.4161, 0.7489], ["Te", "4a", 0.2714, 0.2302, 0.5261], ["Te", "4a", 0.2907, 0.3603, 0.1401], ["Te", "4a", 0.3293, 0.0441, 0.7971]]}}, "values": {"volume_Å3_per_atom": 34.48, "density_g_per_cm3": 7.62, "formation_energy_eV_per_atom": -0.134, "band_gap_eV": 0.34, "least_direct_gap_eV": 0.58, "magnetic_order": "none"}, "notes_on_the_results": {"notes": ["Relaxed Tl₂Te₃: space group Cc, 10 atoms in the primitive cell, 34.48 Å³ per atom, 7.62 g/cm³", "Neighbours: Tl1 has 7 Te at 3.32 to 3.73 Å and 1 Tl at 3.60 Å [1 more Te at 4.16 Å]. Tl2 has 8 Te at 3.40 to 3.92 Å and 1 Tl at 3.60 Å [1 more Te at 4.22 Å]. Te1 has 3 Te (1 at 2.87, 1 at 3.02 and 1 at 3.23 Å) and 4 Tl at 3.38 to 3.75 Å. Te2 has 2 Te at 3.02 Å and 6 Tl at 3.32 to 3.73 Å. Te3 has 3 Te (1 at 2.87, 1 at 3.02 and 1 at 3.23 Å) and 5 Tl at 3.40 to 3.92 Å.", "DFT ends in this structure both from the starting structure and from a learned potential's guess.", "Formation energy: −0.134 eV per atom, from hcp Tl (space group P6_3/mmc) and trigonal Te (space group P3_121).", "Magnetism: no moments survive from a start with parallel spins.", "Band gap (AM05): 0.34 eV, indirect, from a point near k = (0.43, 0, −0.57) to a point near k = (0, 0.44, 0). The least direct gap is 0.58 eV, at a point near k = (0.15, 0.54, −0.01). Spin–orbit coupling, which is left out, may narrow or close this gap. In our tests on 202 insulators with thallium, pooled over methods from PBE and r²SCAN to hybrids and G₀W₀, it took 0.15 eV off the gap in the median, and up to 1.0. Here k is in the reciprocal axes of the conventional cell."]}, "run_times": {"this_calculation": ["VASP, AM05 single point, 2 runs (10 atoms, spin-polarised, light settings): 30 s (12 k-points) and 49 s (15 k-points) on 16 vCPUs (Intel Xeon).", "The learned potential PET-OMat, finite-difference Hessian to precondition DFT's relaxation, 4 runs (10 atoms): 8 to 9 s each on 4 vCPUs (Intel Xeon), summing to 35 s.", "VASP, AM05 relaxation, 4 runs (10 atoms): from 2.2 min (12 k-points, 6 steps) to 8.4 min (36 k-points, 9 steps) on 16 vCPUs (AMD EPYC), summing to 19 min.", "VASP, AM05 single point with band energies (10 atoms, 60 k-points, bands at 280 k-points): 5.7 min on 16 vCPUs (AMD EPYC).", "Together these used 6.9 vCPU-hours."]}}